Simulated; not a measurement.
{"material": "amorphous SiO₂/largely crystalline HfO₂ with an oxide layer of 50% Mo and 50% Y", "family": "dipole layers between amorphous silica and largely crystalline hafnia", "design": {"dopant": "Y", "codopant": "Mo", "share": 50}, "added_cations_1e14_per_cm2": {"Mo": 3.63, "Y": 3.63}, "method": "Learned potentials made this structure. NEP89 quenched the two films, and PET-MAD relaxed them, and then, with every mass set to 25 u, melted the middle of the stack at 5000 K, held it at 3200 K for 4.5 ps, cooled it to 1400 K in 9 ps and then to 100 K, and relaxed it. r²SCAN at 500 eV (PAW, Γ point, dipole correction) then relaxed it for up to 12 steps, towards 0.12 eV/Å. Atoms tagged 0 stayed where the potentials put them, and those tagged 2 moved as one body. The undoped stacks' and crystalline oxides' values were calculated beforehand in the DFT code, with the same PAW files. A threshold shift is the vacuum step of a blank, which is the same stack with a layer of HfO₂, less this stack's.", "check_against_measurements": "This method missed its check: for six elements, differences between mean shifts were 0.32 V off, where 0.25 was allowed and predicting no change gives 0.44. That supports a large change's direction, and not its size. The other quantities are unchecked. No measured shift was compared for Mo. Measured with Y alone, in other stacks: −0.14 V for 0.1 nm of its oxide, and −0.22 V for 0.7 nm (Zheng et al., IEEE Transactions on Electron Devices, 2022).", "limits": "There is no silicon channel, gate metal or fixed charge, and the layer was put at the interface by hand. The potentials have no explicit long-range electrostatics. PET-MAD's energies favour large dipoles more than r²SCAN's do, so it probably exaggerates differences between layers. The slab's free faces can set its gap. The melt's height is fixed by an assumed volume for each oxide, which the added thickness mostly repeats.", "note": "This is one small glass. Its step scatters from glass to glass by 0.6 to 1.2 V, depending on the layer, so only the mean of many is a prediction. A state's shares are as the DFT code divides it among the atoms, and another division would give other shares.", "zero_of_the_shifts": "The blank only adds HfO₂ to HfO₂, which should shift nothing, yet its vacuum step lies 0.26 ± 0.05 V from that of the stack with no layer, for an unknown cause. So the zero of these shifts is unsure by about that much, and those from the blank were mostly more negative than the measured ones. This layer's mean shift is negative from the blank and positive from the stack with no layer, so the calculation doesn't show which way it moves a threshold.", "threshold_shift_of_all_cells_V": {"mean": -0.226, "standard_error": 0.074, "cells": 128, "mean_from_the_stack_with_no_layer": 0.039}, "r2SCAN": {"vacuum_step_hafnia_less_silica_eV": -1.395, "slab_gap_eV": 2.127, "highest_filled_state_shares": {"Si": 0.0, "O": 0.94, "Hf": 0.04, "Y": 0.01, "Mo": 0.01}, "lowest_empty_state_shares": {"Si": 0.0, "O": 0.39, "Hf": 0.03, "Y": 0.01, "Mo": 0.57}, "threshold_shift_V": -0.627, "largest_force_left_eV_per_angstrom": 0.101, "dopants": {"Mo": {"effective_coordination_number": 4.32, "oxygen_bond_angstrom": 1.81, "share_of_its_oxygens_on_Si": 0.21, "share_of_its_oxygens_on_Hf": 0.47}, "Y": {"effective_coordination_number": 4.9, "oxygen_bond_angstrom": 2.225, "share_of_its_oxygens_on_Si": 0.23, "share_of_its_oxygens_on_Hf": 0.64}}, "Si_O_Si_bridges": 43, "oxygens_on_one_Si": 10, "O_O_bonds": 0}, "structure_from_the_learned_potentials": {"cell_angstrom": [10.5, 10.5, 30.0], "elements": "Si O Si O Si O Si Si O O O Si O Si O O O Si O O O O Si O Si O O O O Si O O O O O O Si Si Si Si Si O O O O O Si O O O O O O O O O Si O O O Si Si O O O Si O Si O O Si Si O O Hf Hf O O Hf O Hf O O O O Hf Hf O Hf O Hf O O Hf O O O O O Hf O Hf O O O O Hf O O O O Hf O O Hf O O Hf Hf O O Hf O Hf Hf O Hf O O O Hf O O O Hf O O O O O O Hf Hf O Y O O Mo O O O Mo O Y Y O O O O Y O O O O O O Mo Mo O O", "tags": "01010000111111011111110110011001001011101000011110000010000101001101001012122112212112211222111221112121111122121111221112221212122122122212122211111111111111111111111111", "positions_angstrom": [[3.743, 9.258, 7.302], [3.422, 5.873, 13.27], [0.996, 9.025, 6.461], [3.454, 1.505, 10.821], [5.669, 6.847, 7.468], [3.729, 0.395, 7.516], [1.188, 6.043, 6.142], [9.689, 3.949, 5.91], [8.052, 3.897, 15.687], [10.264, 6.398, 11.965], [5.949, 4.406, 13.315], [8.722, 1.285, 9.344], [1.274, 7.724, 10.38], [1.436, 3.781, 10.616], [6.398, 7.084, 8.894], [7.439, 9.657, 12.385], [4.855, 1.94, 13.31], [8.9, 5.623, 12.323], [0.261, 4.609, 9.935], [8.976, 0.094, 10.359], [5.354, 10.328, 18.471], [0.972, 2.228, 10.641], [3.985, 4.706, 6.263], [7.134, 2.19, 12.401], [1.926, 1.036, 11.197], [5.349, 4.508, 5.337], [6.988, 3.467, 7.171], [8.723, 2.587, 10.323], [1.832, 7.918, 12.977], [10.188, 5.199, 8.576], [9.614, 4.097, 7.537], [10.041, 8.965, 12.076], [8.946, 6.193, 8.86], [3.477, 3.138, 6.501], [1.67, 4.287, 12.113], [4.702, 2.614, 8.583], [5.739, 3.066, 12.52], [8.627, 9.381, 11.357], [4.067, 2.825, 10.051], [4.295, 1.884, 7.198], [8.668, 2.524, 11.941], [2.595, 9.152, 6.153], [4.532, 5.652, 7.513], [8.241, 4.316, 5.205], [0.747, 9.041, 8.072], [2.844, 3.877, 9.828], [2.254, 4.745, 13.524], [8.21, 8.26, 10.278], [9.157, 3.999, 12.456], [8.18, 1.117, 6.166], [0.695, 7.567, 5.794], [9.844, 1.242, 8.176], [0.072, 10.287, 5.973], [0.232, 5.026, 5.324], [1.704, 10.208, 10.322], [2.716, 5.594, 5.738], [6.854, 4.629, 6.019], [5.634, 1.477, 6.386], [7.288, 1.22, 8.577], [5.206, 3.39, 11.028], [9.772, 1.103, 6.524], [0.265, 1.267, 13.781], [5.046, 8.304, 6.966], [3.22, 8.6, 8.695], [7.743, 5.918, 11.194], [7.77, 6.819, 9.783], [6.85, 6.189, 6.529], [1.739, 8.896, 9.364], [0.929, 5.877, 7.752], [10.278, 2.436, 5.726], [0.62, 7.771, 11.884], [7.044, 1.832, 7.081], [9.71, 1.113, 21.16], [3.037, 3.143, 22.783], [5.592, 10.174, 20.556], [1.788, 6.634, 24.369], [5.892, 4.889, 24.793], [7.237, 0.914, 20.254], [1.384, 6.636, 17.009], [0.642, 4.885, 24.795], [1.789, 3.137, 24.369], [0.414, 6.768, 18.641], [8.287, 3.136, 22.783], [1.883, 1.382, 20.971], [4.813, 6.811, 15.278], [9.7, 8.385, 23.265], [7.039, 3.137, 24.369], [8.358, 3.617, 18.332], [5.026, 3.356, 20.395], [0.644, 8.385, 24.789], [4.451, 8.389, 23.265], [5.566, 10.138, 22.979], [3.052, 5.114, 17.079], [9.969, 4.415, 15.051], [0.082, 10.121, 19.156], [0.644, 1.387, 24.792], [8.286, 6.64, 22.782], [5.331, 6.481, 19.352], [7.066, 8.749, 20.532], [1.949, 3.575, 17.811], [3.085, 4.89, 24.741], [6.871, 6.473, 20.701], [0.314, 6.633, 22.979], [4.336, 5.059, 21.228], [0.437, 4.688, 16.794], [8.558, 6.484, 19.908], [1.104, 10.111, 20.908], [5.719, 3.084, 18.564], [0.317, 3.137, 22.979], [3.035, 10.136, 22.781], [5.249, 2.79, 15.879], [9.701, 4.885, 23.266], [1.817, 5.482, 20.589], [6.643, 10.006, 15.535], [4.676, 6.401, 17.395], [3.051, 7.268, 18.359], [8.336, 1.39, 24.741], [1.788, 10.135, 24.366], [8.676, 10.016, 20.211], [4.737, 1.455, 21.133], [4.486, 8.487, 21.137], [9.702, 1.388, 23.265], [5.893, 1.387, 24.794], [7.037, 6.638, 24.368], [0.048, 6.64, 20.495], [3.086, 8.387, 24.74], [3.333, 6.863, 20.4], [3.085, 1.389, 24.734], [0.534, 3.122, 19.188], [8.333, 4.888, 24.737], [4.451, 4.888, 23.266], [3.12, 3.4, 19.498], [8.336, 8.388, 24.741], [8.285, 10.139, 22.784], [1.523, 3.376, 20.875], [5.565, 3.138, 22.98], [3.036, 6.638, 22.782], [5.894, 8.39, 24.792], [6.829, 4.391, 20.728], [0.312, 10.136, 22.979], [8.257, 9.702, 18.004], [4.453, 1.387, 23.263], [7.039, 10.138, 24.37], [5.565, 6.639, 22.978], [5.881, 10.479, 13.516], [0.067, 0.243, 14.985], [10.02, 4.654, 21.204], [3.818, 2.123, 15.209], [2.596, 7.939, 15.613], [2.574, 2.132, 16.59], [1.793, 8.196, 20.718], [7.042, 3.229, 17.273], [6.122, 5.052, 16.952], [10.318, 9.801, 16.889], [8.626, 3.069, 20.448], [7.217, 1.495, 17.078], [1.121, 5.461, 14.415], [6.116, 8.062, 17.273], [9.524, 1.402, 12.717], [6.636, 5.536, 14.859], [9.828, 8.581, 21.196], [4.019, 0.403, 15.084], [4.444, 8.741, 13.374], [0.09, 7.902, 16.273], [0.286, 2.76, 14.483], [1.591, 0.929, 12.803], [6.59, 9.743, 17.283], [3.37, 7.552, 14.088], [2.958, 3.476, 14.232], [8.633, 5.908, 13.921]]}, "structure_after_r2SCAN": {"cell_angstrom": [10.5, 10.5, 30.0], "elements": "Si O Si O Si O Si Si O O O Si O Si O O O Si O O O O Si O Si O O O O Si O O O O O O Si Si Si Si Si O O O O O Si O O O O O O O O O Si O O O Si Si O O O Si O Si O O Si Si O O Hf Hf O O Hf O Hf O O O O Hf Hf O Hf O Hf O O Hf O O O O O Hf O Hf O O O O Hf O O O O Hf O O Hf O O Hf Hf O O Hf O Hf Hf O Hf O O O Hf O O O Hf O O O O O O Hf Hf O Y O O Mo O O O Mo O Y Y O O O O Y O O O O O O Mo Mo O O", "tags": "01010000111111011111110110011001001011101000011110000010000101001101001012122112212112211222111221112121111122121111221112221212122122122212122211111111111111111111111111", "positions_angstrom": [[3.743, 9.258, 7.302], [3.431, 6.009, 13.06], [0.996, 9.025, 6.461], [3.457, 1.55, 10.818], [5.669, 6.847, 7.468], [3.729, 0.395, 7.516], [1.188, 6.043, 6.142], [9.689, 3.949, 5.91], [8.042, 4.087, 15.49], [10.3, 6.39, 11.855], [6.016, 4.526, 13.198], [8.724, 1.318, 9.34], [1.249, 7.734, 10.323], [1.436, 3.777, 10.578], [6.398, 7.084, 8.894], [7.389, 9.642, 12.311], [4.838, 2.086, 13.212], [8.92, 5.678, 12.242], [0.248, 4.603, 9.928], [8.976, 0.154, 10.38], [5.331, 10.671, 18.209], [0.971, 2.225, 10.583], [3.985, 4.706, 6.263], [7.13, 2.251, 12.33], [1.928, 1.063, 11.19], [5.349, 4.508, 5.337], [6.988, 3.467, 7.171], [8.736, 2.636, 10.295], [1.786, 8.009, 12.877], [10.188, 5.199, 8.576], [9.614, 4.097, 7.537], [9.988, 8.965, 12.037], [8.946, 6.193, 8.86], [3.477, 3.138, 6.501], [1.697, 4.256, 12.076], [4.702, 2.614, 8.583], [5.763, 3.179, 12.441], [8.596, 9.4, 11.307], [4.057, 2.864, 10.03], [4.295, 1.884, 7.198], [8.68, 2.576, 11.916], [2.595, 9.152, 6.153], [4.532, 5.652, 7.513], [8.241, 4.316, 5.205], [0.747, 9.041, 8.072], [2.828, 3.894, 9.768], [2.32, 4.858, 13.418], [8.228, 8.314, 10.175], [9.151, 4.059, 12.422], [8.18, 1.117, 6.166], [0.695, 7.567, 5.794], [9.844, 1.242, 8.176], [0.072, 10.287, 5.973], [0.232, 5.026, 5.324], [1.731, 10.214, 10.334], [2.716, 5.594, 5.738], [6.854, 4.629, 6.019], [5.634, 1.477, 6.386], [7.288, 1.22, 8.577], [5.208, 3.48, 10.955], [9.772, 1.103, 6.524], [0.278, 1.375, 13.792], [5.046, 8.304, 6.966], [3.22, 8.6, 8.695], [7.732, 5.988, 11.167], [7.776, 6.856, 9.749], [6.85, 6.189, 6.529], [1.746, 8.916, 9.356], [0.929, 5.877, 7.752], [10.278, 2.436, 5.726], [0.582, 7.801, 11.812], [7.044, 1.832, 7.081], [9.701, 1.537, 20.876], [3.023, 3.581, 22.482], [5.577, 10.595, 20.281], [1.774, 7.073, 24.068], [5.877, 5.328, 24.492], [7.22, 1.316, 19.979], [1.338, 6.86, 16.705], [0.627, 5.324, 24.494], [1.774, 3.576, 24.068], [0.372, 7.662, 18.236], [8.272, 3.575, 22.482], [1.855, 1.828, 20.721], [4.837, 7.013, 15.002], [9.686, 8.823, 22.964], [7.024, 3.576, 24.069], [8.345, 4.038, 18.093], [5.045, 3.774, 20.164], [0.63, 8.824, 24.488], [4.436, 8.828, 22.964], [5.551, 10.577, 22.678], [3.037, 5.38, 16.841], [9.983, 4.587, 14.929], [0.026, 10.54, 18.884], [0.629, 1.826, 24.491], [8.271, 7.079, 22.482], [5.37, 6.875, 19.062], [7.052, 9.156, 20.309], [1.993, 3.832, 17.593], [3.07, 5.329, 24.44], [6.918, 6.92, 20.404], [0.3, 7.072, 22.678], [4.284, 5.48, 20.927], [0.399, 4.956, 16.687], [8.583, 6.931, 19.556], [1.086, 10.563, 20.614], [5.729, 3.393, 18.366], [0.302, 3.576, 22.678], [3.02, 10.575, 22.48], [5.324, 2.881, 15.758], [9.687, 5.324, 22.965], [1.768, 5.949, 20.092], [6.738, 10.39, 15.308], [4.674, 6.705, 17.132], [3.066, 7.57, 18.073], [8.321, 1.829, 24.44], [1.773, 10.574, 24.065], [8.654, 10.437, 19.943], [4.724, 1.869, 20.858], [4.476, 8.914, 20.838], [9.687, 1.826, 22.964], [5.878, 1.826, 24.494], [7.022, 7.077, 24.067], [0.066, 7.152, 20.097], [3.071, 8.826, 24.439], [3.346, 7.29, 20.086], [3.071, 1.828, 24.433], [0.54, 3.483, 18.97], [8.318, 5.327, 24.437], [4.436, 5.327, 22.965], [3.134, 3.777, 19.268], [8.322, 8.826, 24.44], [8.271, 10.577, 22.483], [1.524, 3.822, 20.619], [5.55, 3.576, 22.68], [3.021, 7.076, 22.482], [5.879, 8.829, 24.491], [6.836, 4.832, 20.463], [0.298, 10.575, 22.678], [8.218, 9.867, 17.792], [4.439, 1.826, 22.962], [7.025, 10.576, 24.069], [5.55, 7.078, 22.677], [5.825, 10.595, 13.335], [0.108, 0.359, 15.001], [10.034, 5.124, 20.906], [3.872, 2.237, 15.112], [2.608, 8.11, 15.428], [2.659, 2.304, 16.502], [1.793, 8.636, 20.413], [7.051, 3.487, 17.08], [6.083, 5.297, 16.71], [10.278, 9.662, 16.761], [8.669, 3.514, 20.172], [7.3, 1.749, 17.015], [1.181, 5.572, 14.299], [6.027, 8.414, 16.935], [9.532, 1.481, 12.724], [6.671, 5.772, 14.668], [9.827, 9.007, 20.907], [4.05, 0.511, 14.971], [4.364, 8.91, 13.107], [0.006, 7.849, 15.722], [0.3, 2.888, 14.458], [1.594, 1.016, 12.797], [6.58, 10.073, 17.04], [3.371, 7.698, 13.89], [3.052, 3.658, 14.198], [8.695, 6.05, 13.811]]}, "run_times": ["melt and quench of 2 cells with the learned potential PET-MAD, 64 runs (170 atoms): 2,051 to 5,493 s each on 4 vCPUs (AMD EPYC, Intel Xeon).", "r²SCAN relaxation, 128 runs (170 atoms): 131 to 1,350 s each on 16 vCPUs (AMD EPYC, Intel Xeon).", "HSE06 single point, 4 runs (170 atoms): 487 to 845 s each on 16 vCPUs (AMD EPYC, Intel Xeon)."]}